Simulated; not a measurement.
{"material": "amorphous SiO₂/largely crystalline HfO₂ with an oxide layer of 75% U and 25% B", "family": "dipole layers between amorphous silica and largely crystalline hafnia", "design": {"dopant": "U", "codopant": "B", "share": 25}, "added_cations_1e14_per_cm2": {"B": 1.81, "U": 5.44}, "method": "Learned potentials made this structure. NEP89 quenched the two films, and PET-MAD relaxed them, and then, with every mass set to 25 u, melted the middle of the stack at 5000 K, held it at 3200 K for 4.5 ps, cooled it to 1400 K in 9 ps and then to 100 K, and relaxed it. r²SCAN at 500 eV (PAW, Γ point, dipole correction) then relaxed it for up to 12 steps, towards 0.12 eV/Å. Atoms tagged 0 stayed where the potentials put them, and those tagged 2 moved as one body. The undoped stacks' and crystalline oxides' values were calculated beforehand in the DFT code, with the same PAW files. A threshold shift is the vacuum step of a blank, which is the same stack with a layer of HfO₂, less this stack's.", "check_against_measurements": "This method missed its check: for six elements, differences between mean shifts were 0.32 V off, where 0.25 was allowed and predicting no change gives 0.44. That supports a large change's direction, and not its size. The other quantities are unchecked. No measured shift was compared for B. No measured shift was compared for U.", "limits": "There is no silicon channel, gate metal or fixed charge, and the layer was put at the interface by hand. The potentials have no explicit long-range electrostatics. PET-MAD's energies favour large dipoles more than r²SCAN's do, so it probably exaggerates differences between layers. The slab's free faces can set its gap. The melt's height is fixed by an assumed volume for each oxide, which the added thickness mostly repeats.", "note": "This is one small glass. Its step scatters from glass to glass by 0.6 to 1.2 V, depending on the layer, so only the mean of many is a prediction. A state's shares are as the DFT code divides it among the atoms, and another division would give other shares.", "zero_of_the_shifts": "The blank only adds HfO₂ to HfO₂, which should shift nothing, yet its vacuum step lies 0.26 ± 0.05 V from that of the stack with no layer, for an unknown cause. So the zero of these shifts is unsure by about that much, and those from the blank were mostly more negative than the measured ones.", "threshold_shift_of_all_cells_V": {"mean": -0.336, "standard_error": 0.064, "cells": 117, "mean_from_the_stack_with_no_layer": -0.076}, "left_out_of_the_mean_because": "the gap was under 0.2 eV", "r2SCAN": {"vacuum_step_hafnia_less_silica_eV": -3.295, "slab_gap_eV": 0.04, "highest_filled_state_shares": {"O": 0.96, "Si": 0.04, "Hf": 0.0, "U": 0.0, "B": 0.0}, "lowest_empty_state_shares": {"O": 0.11, "Si": 0.0, "Hf": 0.01, "U": 0.88, "B": 0.0}, "threshold_shift_V": 1.504, "largest_force_left_eV_per_angstrom": 0.656, "dopants": {"B": {"effective_coordination_number": 2.41, "oxygen_bond_angstrom": 1.307, "share_of_its_oxygens_on_Si": 0.6, "share_of_its_oxygens_on_Hf": 0.4}, "U": {"effective_coordination_number": 4.36, "oxygen_bond_angstrom": 2.017, "share_of_its_oxygens_on_Si": 0.03, "share_of_its_oxygens_on_Hf": 0.67}}, "Si_O_Si_bridges": 46, "oxygens_on_one_Si": 5, "O_O_bonds": 0}, "structure_from_the_learned_potentials": {"cell_angstrom": [10.5, 10.5, 30.0], "elements": "O O Si O Si O Si O O O O Si O Si O O Si O O O O O O Si O O O O Si O O O Si Si Si O O Si O O Si O Si O O Si Si O O Si O Si Si O Si Si O O O O O O O O O O O Si O O Si Si Hf O O Hf O Hf Hf O O O O O O Hf O Hf O O O O O Hf Hf O Hf Hf O O Hf Hf O O Hf Hf Hf O O Hf O Hf O O O O O O Hf Hf O O O Hf O Hf O O O O O O O O O O O O Hf O O O Hf Hf O O O O O O U U O B U O O O U U O O O O O O O U O O O B O", "tags": "11100011000100101010111111001111011110100100110001010000101110011011010122222211221222221121222212211121121121211122221212121121112111112112112111111111111111111111111111111", "positions_angstrom": [[8.436, 2.069, 12.346], [3.243, 6.438, 9.564], [1.178, 7.498, 11.272], [10.055, 2.446, 8.969], [4.059, 4.326, 6.019], [10.076, 6.903, 7.811], [4.084, 7.339, 10.608], [6.41, 6.285, 19.232], [9.13, 8.247, 5.933], [6.52, 6.773, 7.774], [8.006, 0.011, 5.865], [4.797, 0.826, 11.896], [5.602, 4.932, 5.954], [1.937, 6.441, 5.712], [0.919, 7.535, 9.715], [5.473, 0.71, 6.602], [7.356, 6.057, 13.462], [7.048, 4.171, 8.006], [7.93, 7.068, 12.353], [9.766, 10.467, 7.718], [8.802, 0.546, 10.209], [5.361, 8.031, 9.795], [4.029, 0.428, 10.506], [3.634, 1.579, 9.417], [5.076, 2.442, 9.27], [10.261, 8.244, 11.743], [3.003, 5.303, 5.173], [2.064, 6.485, 7.337], [7.925, 0.708, 11.565], [7.126, 4.531, 12.937], [1.721, 4.314, 8.899], [4.78, 6.622, 11.892], [3.913, 1.186, 6.446], [8.621, 8.273, 11.495], [6.17, 3.733, 9.344], [4.606, 1.25, 21.079], [2.735, 8.078, 11.393], [9.46, 9.825, 6.228], [7.338, 3.627, 10.539], [7.665, 1.368, 8.059], [1.809, 9.397, 5.969], [8.033, 8.025, 9.945], [6.841, 5.403, 6.951], [6.835, 9.361, 7.978], [6.345, 0.986, 11.442], [0.981, 3.057, 9.554], [6.793, 7.977, 8.833], [0.389, 10.054, 5.444], [3.007, 0.001, 5.736], [3.334, 3.671, 12.312], [3.948, 2.685, 5.727], [3.384, 4.842, 9.176], [1.074, 7.456, 8.172], [0.328, 6.162, 5.406], [9.141, 1.09, 8.734], [9.542, 6.713, 6.284], [4.097, 2.214, 12.447], [3.537, 4.511, 7.5], [3.278, 4.128, 10.782], [5.11, 4.924, 9.463], [1.086, 6.031, 11.969], [3.166, 1.264, 7.891], [1.465, 8.93, 7.532], [0.304, 3.592, 10.885], [4.82, 10.172, 13.059], [2.218, 7.992, 5.207], [4.551, 2.98, 17.681], [8.142, 3.65, 12.0], [8.254, 5.712, 6.171], [2.116, 1.95, 9.933], [6.946, 0.243, 7.108], [0.575, 4.494, 12.155], [9.842, 8.841, 24.389], [2.838, 2.343, 22.82], [8.087, 4.747, 24.816], [8.09, 0.933, 23.301], [9.836, 2.346, 22.818], [4.589, 0.933, 23.304], [6.768, 6.47, 16.346], [0.655, 5.547, 17.434], [2.838, 7.591, 22.804], [1.09, 9.985, 24.821], [2.799, 1.224, 19.196], [8.093, 9.99, 24.822], [9.84, 5.064, 23.001], [6.34, 8.842, 24.393], [6.338, 10.318, 23.012], [1.091, 6.179, 23.284], [5.787, 6.349, 13.982], [1.004, 3.676, 20.923], [4.586, 9.989, 24.827], [1.067, 8.995, 20.925], [9.845, 7.592, 22.801], [2.84, 3.597, 24.402], [6.339, 3.6, 24.397], [8.087, 2.304, 24.773], [2.765, 2.577, 20.69], [9.838, 3.598, 24.4], [9.841, 10.318, 23.005], [8.089, 6.336, 14.89], [4.536, 10.384, 19.371], [9.844, 7.236, 17.422], [4.591, 2.302, 24.777], [4.599, 6.481, 21.088], [6.221, 7.737, 20.676], [1.09, 0.932, 23.3], [8.094, 5.143, 19.572], [6.646, 3.728, 18.938], [1.09, 7.543, 24.76], [9.929, 7.848, 20.77], [1.09, 4.741, 24.817], [1.104, 5.158, 19.498], [9.764, 3.844, 19.046], [4.393, 0.157, 17.25], [6.34, 5.065, 22.996], [8.092, 7.549, 24.755], [6.335, 2.344, 22.817], [2.841, 5.062, 23.003], [2.89, 7.821, 20.692], [8.09, 6.182, 23.282], [8.118, 3.701, 20.987], [4.591, 4.746, 24.818], [8.069, 6.514, 21.177], [2.839, 8.84, 24.392], [4.604, 9.006, 20.969], [9.786, 2.395, 20.674], [1.085, 2.298, 24.774], [2.869, 3.097, 15.782], [6.44, 4.401, 16.223], [8.007, 7.946, 17.335], [6.342, 7.595, 22.803], [1.074, 6.452, 21.162], [3.037, 8.263, 15.37], [1.582, 0.078, 17.272], [2.762, 6.382, 19.253], [9.818, 6.416, 19.367], [4.593, 7.548, 24.755], [2.864, 9.169, 19.167], [6.447, 2.425, 20.666], [2.84, 10.316, 23.008], [5.893, 8.509, 15.687], [4.619, 3.788, 20.591], [4.59, 6.181, 23.282], [1.142, 10.364, 19.365], [8.047, 1.208, 21.17], [4.74, 5.983, 17.348], [2.638, 3.882, 19.034], [1.8, 3.724, 12.94], [8.449, 5.533, 17.417], [9.791, 0.871, 19.254], [4.544, 5.0, 18.948], [6.34, 2.512, 16.942], [8.167, 8.998, 20.494], [1.839, 8.14, 15.687], [8.019, 9.984, 18.727], [3.22, 0.518, 14.935], [1.107, 1.174, 21.104], [10.189, 8.818, 18.719], [4.721, 9.912, 15.175], [9.912, 3.888, 16.795], [4.169, 4.738, 13.245], [9.469, 4.524, 12.535], [10.178, 3.991, 15.02], [8.132, 9.697, 12.168], [6.104, 9.018, 18.998], [5.917, 1.372, 15.373], [0.614, 7.993, 15.988], [2.57, 1.647, 16.772], [6.339, 1.117, 19.068], [8.355, 2.483, 16.825], [0.737, 2.483, 17.371], [4.841, 5.883, 13.022], [7.809, 0.102, 17.059]]}, "structure_after_r2SCAN": {"cell_angstrom": [10.5, 10.5, 30.0], "elements": "O O Si O Si O Si O O O O Si O Si O O Si O O O O O O Si O O O O Si O O O Si Si Si O O Si O O Si O Si O O Si Si O O Si O Si Si O Si Si O O O O O O O O O O O Si O O Si Si Hf O O Hf O Hf Hf O O O O O O Hf O Hf O O O O O Hf Hf O Hf Hf O O Hf Hf O O Hf Hf Hf O O Hf O Hf O O O O O O Hf Hf O O O Hf O Hf O O O O O O O O O O O O Hf O O O Hf Hf O O O O O O U U O B U O O O U U O O O O O O O U O O O B O", "tags": "11100011000100101010111111001111011110100100110001010000101110011011010122222211221222221121222212211121121121211122221212121121112111112112112111111111111111111111111111111", "positions_angstrom": [[8.39, 2.11, 12.314], [3.226, 6.49, 9.53], [1.161, 7.561, 11.263], [10.055, 2.446, 8.969], [4.059, 4.326, 6.019], [10.076, 6.903, 7.811], [4.065, 7.392, 10.561], [5.39, 6.156, 18.954], [9.13, 8.247, 5.933], [6.52, 6.773, 7.774], [8.006, 0.011, 5.865], [4.679, 0.856, 11.866], [5.602, 4.932, 5.954], [1.937, 6.441, 5.712], [0.883, 7.568, 9.718], [5.473, 0.71, 6.602], [7.329, 6.074, 13.499], [7.048, 4.171, 8.006], [7.942, 7.14, 12.488], [9.766, 10.467, 7.718], [8.733, 0.567, 10.211], [5.351, 8.066, 9.78], [3.995, 0.447, 10.455], [3.616, 1.624, 9.392], [5.059, 2.477, 9.297], [10.244, 8.294, 11.764], [3.003, 5.303, 5.173], [2.064, 6.485, 7.337], [7.871, 0.729, 11.571], [7.101, 4.553, 12.981], [1.711, 4.361, 8.857], [4.768, 6.667, 11.854], [3.913, 1.186, 6.446], [8.606, 8.308, 11.524], [6.14, 3.772, 9.327], [3.579, 1.092, 20.755], [2.728, 8.122, 11.377], [9.46, 9.825, 6.228], [7.279, 3.688, 10.556], [7.665, 1.368, 8.059], [1.809, 9.397, 5.969], [7.997, 8.006, 10.003], [6.841, 5.403, 6.951], [6.835, 9.361, 7.978], [6.268, 0.944, 11.581], [0.962, 3.106, 9.509], [6.793, 7.977, 8.833], [0.389, 10.054, 5.444], [3.007, 0.001, 5.736], [3.251, 3.712, 12.253], [3.948, 2.685, 5.727], [3.364, 4.89, 9.141], [1.074, 7.456, 8.172], [0.328, 6.162, 5.406], [9.141, 1.09, 8.734], [9.542, 6.713, 6.284], [4.012, 2.264, 12.395], [3.537, 4.511, 7.5], [3.247, 4.212, 10.75], [5.091, 4.97, 9.438], [1.072, 6.104, 11.981], [3.166, 1.264, 7.891], [1.465, 8.93, 7.532], [0.257, 3.718, 10.798], [4.438, 10.178, 12.992], [2.218, 7.992, 5.207], [3.528, 2.891, 17.29], [8.108, 3.692, 11.984], [8.254, 5.712, 6.171], [2.114, 2.029, 9.931], [6.946, 0.243, 7.108], [0.527, 4.579, 12.086], [8.812, 8.704, 24.055], [1.809, 2.207, 22.486], [7.058, 4.611, 24.482], [7.061, 0.797, 22.967], [8.807, 2.209, 22.484], [3.56, 0.797, 22.97], [5.8, 6.279, 16.062], [-0.386, 5.374, 17.064], [1.809, 7.455, 22.47], [0.061, 9.849, 24.487], [1.796, 1.099, 18.846], [7.064, 9.853, 24.488], [8.811, 4.928, 22.667], [5.311, 8.706, 24.059], [5.309, 10.182, 22.678], [0.062, 6.042, 22.95], [5.707, 6.354, 13.961], [-0.003, 3.534, 20.586], [3.557, 9.852, 24.493], [0.041, 8.858, 20.567], [8.816, 7.455, 22.467], [1.811, 3.46, 24.068], [5.31, 3.464, 24.063], [7.058, 2.167, 24.439], [1.762, 2.44, 20.358], [8.809, 3.461, 24.066], [8.812, 10.182, 22.672], [7.871, 6.212, 15.039], [3.507, 10.242, 19.056], [8.792, 7.067, 17.003], [3.562, 2.165, 24.443], [3.56, 6.329, 20.746], [5.208, 7.622, 20.356], [0.061, 0.796, 22.966], [7.092, 5.006, 19.291], [5.589, 3.615, 18.651], [0.06, 7.406, 24.426], [8.908, 7.709, 20.419], [0.061, 4.605, 24.484], [0.074, 4.999, 19.154], [8.737, 3.729, 18.76], [3.402, 0.037, 16.935], [5.311, 4.928, 22.662], [7.063, 7.413, 24.421], [5.306, 2.208, 22.483], [1.812, 4.925, 22.67], [1.846, 7.686, 20.349], [7.061, 6.046, 22.948], [7.087, 3.542, 20.687], [3.562, 4.609, 24.484], [7.073, 6.378, 20.86], [1.81, 8.704, 24.058], [3.56, 8.854, 20.647], [8.766, 2.254, 20.328], [0.056, 2.162, 24.44], [1.821, 3.017, 15.439], [5.53, 4.292, 15.887], [6.959, 7.816, 17.096], [5.312, 7.458, 22.469], [0.055, 6.301, 20.82], [2.042, 8.191, 14.953], [0.52, 0.011, 16.908], [1.742, 6.257, 18.893], [8.825, 6.299, 19.009], [3.564, 7.412, 24.421], [1.84, 9.042, 18.821], [5.416, 2.291, 20.35], [1.81, 10.18, 22.674], [4.845, 8.288, 15.492], [3.603, 3.626, 20.306], [3.561, 6.044, 22.949], [0.105, 10.232, 18.996], [7.024, 1.048, 20.838], [3.802, 5.866, 17.05], [1.676, 3.779, 18.744], [1.723, 3.772, 12.869], [7.377, 5.354, 17.237], [8.762, 0.748, 18.903], [3.538, 4.899, 18.668], [5.333, 2.375, 16.691], [7.131, 8.831, 20.192], [0.861, 8.076, 15.341], [7.014, 9.83, 18.401], [2.326, 0.416, 14.611], [0.084, 1.029, 20.757], [9.138, 8.711, 18.363], [3.797, 9.774, 14.922], [8.866, 3.761, 16.416], [4.088, 4.78, 13.197], [9.428, 4.608, 12.482], [9.325, 3.255, 14.756], [8.119, 9.731, 12.193], [5.08, 8.894, 18.697], [4.972, 1.244, 15.157], [-0.33, 7.926, 15.732], [1.531, 1.573, 16.422], [5.327, 0.99, 18.742], [7.338, 2.35, 16.562], [-0.164, 2.518, 17.217], [4.769, 5.898, 12.938], [6.837, -0.068, 16.722]]}, "run_times": ["melt and quench of 2 cells with the learned potential PET-MAD, 64 runs (173 atoms): 2,401 to 6,276 s each on 4 vCPUs (AMD EPYC, Intel Xeon).", "r²SCAN relaxation, 126 runs (173 atoms): 574 to 7,458 s each on 16 vCPUs (AMD EPYC, Intel Xeon).", "HSE06 single point, 4 runs (173 atoms): 693 to 2,666 s each on 16 vCPUs (AMD EPYC, Intel Xeon)."]}